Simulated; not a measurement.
{"formula": "TlCr4VS8", "space_group": "Cm", "property": "altermagnetism and spin splitting", "method": {"name": "r²SCAN", "program": "dft", "known_error": "Its classing of a given order agreed with a second analysis for all 137 antiferromagnets in our tests, so it is as sure as the calculated order and structure."}, "notes": ["The values leave out spin–orbit coupling.", "The remaining notes are on the crystal's structure and ground state.", "r²SCAN can choose the wrong magnetic order, or give one to a crystal that really has none."], "caution": "The crystal's structure or ground state is in some doubt; see the notes after the results.", "structure": {"cell": {"a": 17.938, "b": 3.469, "c": 8.654, "beta": 105.01}, "sites": [["Tl", "2a", 0, 0, 0], ["Cr", "2a", 0.1514, 0, 0.4698], ["Cr", "2a", 0.1953, 0, 0.8223], ["Cr", "2a", 0.4889, 0, 0.4894], ["Cr", "2a", 0.7866, 0, 0.1574], ["V", "2a", 0.8394, 0, 0.5196], ["S", "2a", 0.0662, 0, 0.6383], ["S", "2a", 0.2548, 0, 0.3361], ["S", "2a", 0.3189, 0, 0.0013], ["S", "2a", 0.4101, 0, 0.6756], ["S", "2a", 0.5775, 0, 0.3213], ["S", "2a", 0.6619, 0, 0.9772], ["S", "2a", 0.7309, 0, 0.6461], ["S", "2a", 0.9166, 0, 0.3308]], "relaxed_in": "r²SCAN", "starting_structure": "a calculated one from the Materials Project"}, "values": {"is_altermagnet": false, "largest_spin_moment_within_a_sphere_μB": 2.74}, "ground_state": {"method": "r²SCAN", "program": "dft", "energy_above_hull_meV_per_atom": 3, "magnetic_order": "antiferromagnetic"}, "notes_on_the_results": {"notes": ["In the calculated order, spins are opposed in all of the Cr1–Cr2 pairs at 2.95 Å and in none of the Cr4–V pairs at 3.03 Å. An element's sites are numbered as they come in the structure. The real crystal's pattern can be another.", "It isn't an altermagnet, since a translation takes one spin's atoms to the other's, which makes the two spins' bands the same at every k-point. None of the orders that were searched is one.", "The remaining notes are on the crystal's structure and ground state.", "Without a U, the gap in r²SCAN of a compound with moments on an open d shell can be several times too narrow."]}}